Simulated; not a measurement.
{"formula": "Zr2AuZn2", "space_group": "P4/mbm", "property": "electric field gradients and quadrupole couplings", "method": {"name": "r²SCAN", "program": "dft", "known_error": "These runs use's own PAW data, which differ from the ground state's."}, "notes": ["The gradients are for atoms at rest. Vzz is the tensor's principal value of largest size. A coupling is the size of eQVzz/h, for the isotope's tabulated quadrupole moment Q (Stone, IAEA, INDC(NDS)-0833, 2021).", "Spin–orbit coupling is left out, which can move the gradients at and beside Au. In our tests it moved some heavy elements' by next to nothing, and Bi's in Bi₂Se₃ by over half."], "caution": "Some of these results are doubtful; see the notes after them.", "structure": {"cell": {"a": 6.713, "c": 4.001}, "sites": [["Zr", "4g", 0.1705, 0.6705, 0], ["Au", "2b", 0, 0, 0.5], ["Zn", "4h", 0.3705, 0.8705, 0.5]], "relaxed_in": "r²SCAN", "starting_structure": "a calculated one from the Open Quantum Materials Database"}, "values": {"sites": {"Zr": {"Vzz_1e21_V_per_m2": -9.1, "asymmetry": 0.29, "isotope": "91Zr", "quadrupole_coupling_size_MHz": 38.7, "highest_NQR_line_MHz": 11.4}, "Au": {"Vzz_1e21_V_per_m2": 16.0, "asymmetry": 0.0, "Vzz_axis": "along c", "isotope": "197Au", "quadrupole_coupling_size_MHz": 212, "highest_NQR_line_MHz": 106}, "Zn": {"Vzz_1e21_V_per_m2": -2.02, "asymmetry": 0.57, "isotope": "67Zn", "quadrupole_coupling_size_MHz": 5.95, "highest_NQR_line_MHz": 1.69}}}, "ground_state": {"method": "r²SCAN", "program": "dft", "energy_above_hull_meV_per_atom": 20, "magnetic_order": "none"}, "notes_on_the_results": {"notes": ["By Löwdin's projections in the DFT code, Au's d orbitals hold 9.60 electrons, and dxy + dx²−y² − (dxz + dyz)/2 − dz² is −0.03, with z along the axis of Vzz. These counts move charge from anions to cations, so they compare only between sites with like neighbours, and to about 0.03 electron. A positive imbalance makes Vzz more positive, but uneven p orbitals, which aren't counted, often outweigh it.", "The gradient at Au is less sure than the known error says. Those of linear gold(I) were 11 to 38% too small, and those of square-planar gold(III) up to 1.9 mm/s off, most of all where the measured one is near zero.", "At Zr and Zn, a coarser mesh of k-points may change the gradient by up to a quarter, or by 0.04 × 10²¹ V/m² where it is small."]}, "run_times": {"this_property": ["r²SCAN single point with electric field gradients (10 atoms, 2,200 k-points): 61 s on 4 vCPUs (Intel Xeon).", "r²SCAN single point with electric field gradients on a coarser k-mesh as a check (10 atoms, 1,024 k-points): 36 s on 4 vCPUs (Intel Xeon).", "r²SCAN single point (10 atoms, 504 k-points): 41 s on 4 vCPUs (Intel Xeon).", "Together these used 9.2 vCPU-minutes."]}}